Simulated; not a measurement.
{"formula": "Ca3Ir2Si3", "space_group": "Cmcm", "property": "band gap", "method": {"name": "HSE06, without phonons or spin–orbit coupling", "program": "dft", "known_error": "In our tests HSE06 closed several narrow gaps, of up to 0.3 eV, and an optical one of 0.75 eV. A zero can also be false where the real crystal has a lower symmetry."}, "structure": {"cell": {"a": 4.21, "b": 10.872, "c": 14.387}, "sites": [["Ca", "4c", 0, 0.1333, 0.25], ["Ca", "8f", 0, 0.4329, 0.1092], ["Ir", "8f", 0, 0.2844, 0.6056], ["Si", "4c", 0, 0.8305, 0.25], ["Si", "8f", 0, 0.1638, 0.038]], "relaxed_in": "r²SCAN", "starting_structure": "a calculated one from the Alexandria database"}, "values": {"band_gap_eV": 0.0, "band_gap_with_spin_orbit_eV": null}, "ground_state": {"method": "r²SCAN", "program": "dft", "energy_above_hull_meV_per_atom": 71, "band_gap_eV": 0.0, "band_gap_with_spin_orbit_eV": 0.0, "magnetic_order": "none"}, "notes_on_the_results": {"notes": ["HSE06 with spin–orbit coupling wasn't run, since so plain a metal would have no gap with it either."]}, "run_times": {"this_property": ["HSE06 single point with band energies (16 atoms, 54 k-points, bands at 12 k-points): 39 s on 16 vCPUs (AMD EPYC)."]}}